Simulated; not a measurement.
{"formula": "Ti3Cr2Ga6", "space_group": "Pmmn", "property": "orbital make-up of the electronic states", "method": {"name": "r²SCAN, with Löwdin's projections of the states", "program": "our DFT code", "known_error": "In our tests on 61 crystals, our DFT code and VASP agreed within 0.05 eV on a centre and 1 point on a share nine times in ten, but another choice of orbitals often changes a share by 10 to 60% of itself, and typically moves a centre by 0.1 eV, or by 0.3 for an early metal's d and 0.7 for a metal's p."}, "notes": ["Our DFT code projects the states on free atoms' orbitals, made orthogonal by Löwdin's method, and our own script averages over energy, so counts and shares are approximate.", "A shell's centre is the mean energy of the middle 80% of its filled states, over all its element's atoms, and its marks are the means around their 10% and 90% points. Its count includes its share of the bonds, so a formally empty shell has one too.", "Energies are from the Fermi level, and states are counted down to −17 eV. A shell may have gaps between its marks, so its centre is a mean and needn't be a level. Weight in a distant band can pull a mark far out, and the centre too.", "Densities of states are of both spins, and are converged to about 5%, except beside narrow peaks and in dips. Those at the Fermi level are averaged over about 0.1 eV, so beside a steep edge they take in its tail.", "The rest of the states lies in shells that aren't named, such as most elements' outer s, or in no orbital, as between the atoms. Most metals' empty p shells aren't projected on, so their neighbours' counts and shares take in part of that weight.", "The remaining notes are on the crystal's structure and ground state.", "r²SCAN puts the magnetic metals Cr, Fe and Co too low in energy beside many of their compounds, so one that has been made can seem unstable, most of all where that element is among its competing phases.", "r²SCAN can give a metal moments that are too large, or that the real one lacks, and can choose the wrong order."], "values": {"filled_shells": {"Ti 3d": {"electrons_per_atom": 3.0, "centre_eV": -1.73, "lower_mark_eV": -5.0, "upper_mark_eV": -0.3}, "Cr 3d": {"electrons_per_atom": 5.0, "centre_eV": -2.22, "lower_mark_eV": -4.2, "upper_mark_eV": -0.8}, "Ga 4s": {"electrons_per_atom": 1.1, "centre_eV": -6.8, "lower_mark_eV": -10.1, "upper_mark_eV": -3.0}, "Ga 4p": {"electrons_per_atom": 2.3, "centre_eV": -3.46, "lower_mark_eV": -8.1, "upper_mark_eV": -1.1}}, "states_at_the_fermi_level_per_eV_per_atom": 0.67, "mean_states_per_eV_per_atom_in_ranges_from_the_fermi_level": {"−1.5 to 0 eV": 0.57, "−0.3 to 0 eV": 0.55, "0 to 0.3 eV": 0.62, "0 to 1.5 eV": 0.74}, "shares_at_the_fermi_level_percent": {"Ti 3d": 54, "Cr 3d": 25, "Ga 4p": 16, "Ga 4s": 2, "the rest": 3}, "states_at_the_fermi_level_per_eV_per_atom_of_its_element": {"Ti 3d": 1.32, "Cr 3d": 0.92, "Ga 4s": 0.027, "Ga 4p": 0.19}}, "structure": {"origin_choice": 2, "cell": {"a": 5.247, "b": 8.538, "c": 7.566}, "sites": [["Ti", "2a", 0.25, 0.25, 0.2223], ["Ti", "4e", 0.25, 0.526, 0.6427], ["Cr", "4c", 0, 0, 0], ["Ga", "2a", 0.25, 0.25, 0.8667], ["Ga", "2b", 0.25, 0.75, 0.9054], ["Ga", "4e", 0.25, 0.5502, 0.2825], ["Ga", "4f", 0.0079, 0.25, 0.5332]], "relaxed_in": "r²SCAN", "starting_structure": "a guess, made by putting other elements into a known structure and scaling its cell"}, "ground_state": {"method": "r²SCAN", "program": "our DFT code", "energy_above_hull_meV_per_atom": 32, "magnetic_order": "antiferromagnetic"}, "notes_on_the_results": {"notes": ["Within 1.5 eV of the Fermi level the density of states, per eV and atom and averaged over about 0.1 eV, is highest (1.00) at +1.25 eV. Within 1.5 eV of the Fermi level it is lowest (0.41) at +0.35 eV."]}, "run_times": {"this_property": ["Our DFT code, r²SCAN single point with density of states (22 atoms, 140 k-points, 936-point k-mesh for the density of states, spin-polarised): 12 min on 16 vCPUs (Intel Xeon)."]}}